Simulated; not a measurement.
{"formula": "KNi2Se2", "space_group": "I4/mmm", "property": "magnetic ground state among collinear orders", "method": {"name": "r²SCAN", "program": "dft", "known_error": "On metals of V to Ni other than oxides and halides in our tests, it told rightly whether a magnet has a net moment or is an antiferromagnet in 82 of 96, made strong magnets' net moments 14% too large on average, and gave moments to 13 of 22 that have no magnetic order. Its competing phases and elements may have used one too. Put on one zero, their energies agreed within 0.13 meV per atom in nine of ten, but about one magnetic run in fifty ended in another state."}, "notes": ["The moments are spins alone, and a site's is that within a sphere whose radius is about 0.4 of its atom's shortest bond.", "Moments that are too large can reverse the polarisation's sign, as they do in iron.", "In our tests r²SCAN made most magnetic metals' net moments too large, a few by over half. A weak moment can be several times too large, and even a large one may not be real."], "caution": "Some of these results are doubtful; see the notes after them.", "structure": {"cell": {"a": 3.818, "c": 13.838}, "sites": [["K", "2a", 0, 0, 0], ["Ni", "4d", 0, 0.5, 0.25], ["Se", "4e", 0, 0, 0.3542]], "relaxed_in": "r²SCAN", "starting_structure": "a measured one from the Crystallography Open Database"}, "values": {"magnetic_order": "ferromagnetic", "kind_of_order_is_decided_in_this_method": true, "net_moment_μB_per_formula_unit": 2.37, "magnetisation_T": 0.27, "site_moments_μB": {"Ni": 0.97, "Se": 0.15}, "spin_polarisation_at_fermi_level_percent": -32, "list_of_orders": [{"order": "parallel spins", "energy_meV_per_magnetic_atom": 0}, {"order": "spins opposed in none of the Ni–Ni pairs at 2.70 Å and all at 6.92 Å", "energy_meV_per_magnetic_atom": 5.1}, {"order": "spins opposed in 1/4 of the Ni–Ni pairs at 2.70 Å and none at 6.92 Å", "energy_meV_per_magnetic_atom": 47}, {"order": "spins opposed in half of the Ni–Ni pairs at 2.70 Å and all at 6.92 Å (0.8 μB on Ni)", "energy_meV_per_magnetic_atom": 62}]}, "measured": ["Measurements find no magnetic order, down to 1.8 K, from the magnetic susceptibility, on a powder (Neilson et al., arXiv:1208.3299, 2012)."], "ground_state": {"method": "r²SCAN", "program": "dft", "energy_above_hull_meV_per_atom": 39}, "notes_on_the_results": {"notes": ["By their coarse meshes of k-points, the list's energies can be several meV off.", "The polarisation is averaged over about 0.1 eV, and is negative since it favours the minority spin.", "This is the lowest state found from nine collinear starts. The list's distances and energies, per Ni, are from rougher runs with fewer k-points, on the structure relaxed from parallel spins. With the full k-points, and relaxed only where that promised a gain, the best other state lies 6.2 meV per Ni higher. The list leaves out further states, from +64 up."]}}